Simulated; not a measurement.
{"formula": "CaAu2(SO4)4", "space_group": "C2/m", "property": "spin–orbit splittings at the band edges", "method": {"name": "r²SCAN with spin–orbit coupling", "program": "dft", "known_error": "In our tests on 11 semiconductors with no atom heavier than tellurium, r²SCAN's split-off energies were typically 5% under the measured ones (in Carrier and Wei, arXiv:cond-mat/0403409), while its gaps are usually too narrow, and its spin splittings have had only one test against measurement (Sakano et al., arXiv:1205.3005)."}, "notes": ["The bands, and so the gap, were made self-consistent with spin–orbit coupling, with no atom moved.", "The crystal has an inversion, which with time reversal keeps every level twofold, so no band's spins are split.", "Coordinates of k are in the reciprocal axes of the conventional cell.", "The remaining notes are on the crystal's structure and ground state.", "In our tests on compounds of Rh, Ir, Pd, Pt or Au with oxygen or a halogen, the gap in r²SCAN was typically 30 to 50% narrower than HSE06's, which may itself be too wide."], "values": {"r²SCAN_gap_without_the_coupling_eV": 2.32, "r²SCAN_gap_with_the_coupling_eV": 2.37, "valence_top_at": "Γ", "conduction_bottom_at": "near k = (0, 0.33, 0.5)", "valence_spin_splitting_meV": 0, "valence_spin_splitting_coefficient_α_eV_Å": 0, "conduction_spin_splitting_meV": 0, "conduction_spin_splitting_coefficient_α_eV_Å": 0}, "structure": {"cell": {"a": 9.098, "b": 8.933, "c": 8.687, "beta": 110.86}, "sites": [["Ca", "2a", 0, 0, 0], ["Au", "2c", 0, 0, 0.5], ["Au", "2d", 0, 0.5, 0.5], ["S", "8j", 0.1634, 0.2493, 0.7411], ["O", "8j", 0.0168, 0.3479, 0.674], ["O", "8j", 0.1378, 0.1576, 0.8654], ["O", "8j", 0.1691, 0.1527, 0.5972], ["O", "8j", 0.1956, 0.1615, 0.2105]], "relaxed_in": "r²SCAN", "starting_structure": "a guess, made by putting other elements into another crystal's structure, and relaxing or resizing it with learned potentials"}, "ground_state": {"method": "r²SCAN", "program": "dft", "energy_above_hull_meV_per_atom": 0, "magnetic_order": "none"}, "notes_on_the_results": {"notes": ["Without the coupling, neither edge is a threefold level that lies clear of the other bands, so no split-off energy is given."]}, "run_times": {"this_property": ["r²SCAN+SOC single point with band energies (23 atoms, 32 k-points, with a search for the band edges over many further k-points): 25 s on 16 vCPUs (AMD EPYC)."]}}